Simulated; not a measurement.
{"series": "CH3C(O)CHCCHC* → CH2C(O)CHCCHC* + H*, on the clean faces of conductors", "what_changes": "the face", "about": "These values are gathered from the members' own records, and the series may have further members that aren't given here. A pair of members is compared in the methods that have both. The methods disagree on it if two put it in opposite orders, each by more than any stated margin, and it's otherwise too close to tell if one is within that margin. Signs are counted likewise. A percentage is null where the mean size is within the margin. Agreement between methods doesn't show that they're right.", "quantities": [{"quantity": "the reaction's energy, in eV", "methods_and_checks": ["Plane-wave PAW DFT. rev-vdW-DF2 made the structures and vibrations, from starts that learned potentials proposed, and r²SCAN+rVV10, optB88-vdW and RPBE are single points on those structures. optB88-vdW is close kin to rev-vdW-DF2, so their agreement shows little, and RPBE has no dispersion, so it binds large fragments too weakly. A star marks what is adsorbed. Each fragment is alone in its cell on a clean face, where a film that grows is crowded and rough. Energies are electronic, with no zero-point energy unless they say so. Against 9 binding energies of H, O and small molecules on Ru, Rh and Ir, derived from measurements, the mean absolute error was 0.33 eV (29% of the mean size) in rev-vdW-DF2, 0.49 (43%) in r²SCAN+rVV10, 0.33 (29%) in optB88-vdW and 0.29 (25%) in RPBE. In rev-vdW-DF2, all of them were too strong. RPBE's error is mostly that of NH₃ and two alkanes, which it binds too weakly or not at all. In rev-vdW-DF2, 7 differences between them of over 0.2 eV (0.61 on average) were 25% off, and 100% had the right sign. So rev-vdW-DF2 missed our pass mark (0.2 eV and 25%, with differences under 50% off and 85% right in sign). Trends between faces are barely tested. No measured case had a halogen, a precursor or a large ligand, or was on Mo or a compound."], "members": [{"member": "Ir(111)", "rev-vdW-DF2": -0.15, "r²SCAN+rVV10": -0.31, "optB88-vdW": -0.08, "RPBE": 0.2}, {"member": "Ru(0001)", "rev-vdW-DF2": -0.35, "r²SCAN+rVV10": -0.41, "optB88-vdW": -0.23, "RPBE": -0.1}], "agreement": {"margin": 0.05, "all methods but RPBE": {"on_each_member's_sign": {"agree": 2, "disagree": 0}, "on_each_pair's_order": {"agree": 1, "disagree": 0}}, "all methods": {"on_each_member's_sign": {"agree": 1, "disagree": 1}, "on_each_pair's_order": {"agree": 1, "disagree": 0}}, "r²SCAN+rVV10 against rev-vdW-DF2": {"on_each_member's_sign": {"agree": 2, "disagree": 0}, "on_each_pair's_order": {"agree": 1, "disagree": 0}, "mean_difference": -0.11, "mean_absolute_difference_as_percent_of_the_mean_size": 44.0, "mean_absolute_difference_in_changes_between_members_as_percent_of_their_mean_size": 50.0}, "optB88-vdW against rev-vdW-DF2": {"on_each_member's_sign": {"agree": 2, "disagree": 0}, "on_each_pair's_order": {"agree": 1, "disagree": 0}, "mean_difference": 0.095, "mean_absolute_difference_as_percent_of_the_mean_size": 38.0, "mean_absolute_difference_in_changes_between_members_as_percent_of_their_mean_size": 25.0}, "RPBE against rev-vdW-DF2": {"on_each_member's_sign": {"agree": 1, "disagree": 1}, "on_each_pair's_order": {"agree": 1, "disagree": 0}, "mean_difference": 0.3, "mean_absolute_difference_as_percent_of_the_mean_size": 120.0, "mean_absolute_difference_in_changes_between_members_as_percent_of_their_mean_size": 50.0}}}, {"quantity": "the barrier, as the rise from the reactants to the highest of them, the top and the products, in eV", "methods_and_checks": ["Plane-wave PAW DFT. rev-vdW-DF2 made the structures and vibrations, from starts that learned potentials proposed, and r²SCAN+rVV10, optB88-vdW and RPBE are single points on those structures. optB88-vdW is close kin to rev-vdW-DF2, so their agreement shows little, and RPBE has no dispersion, so it binds large fragments too weakly. A star marks what is adsorbed. Each fragment is alone in its cell on a clean face, where a film that grows is crowded and rough. Energies are electronic, with no zero-point energy unless they say so. Against 15 barriers of small molecules on Ru, Rh, Ir and NiAl, derived from measurements (three are those of functionals that match molecular beams, one of them RPBE), the mean absolute error was 0.41 eV (46% of the mean size) in rev-vdW-DF2, 0.50 (55%) in r²SCAN+rVV10, 0.35 (39%) in optB88-vdW and 0.16 (18%) in RPBE. On average rev-vdW-DF2 put the 7 from the gas 0.56 eV (77%) too low, the 5 splittings on the surface 0.29 eV (31%) too low and the 3 recombinations 0.28 eV (22%) too high. In rev-vdW-DF2, 29 differences between them of over 0.2 eV (0.87 on average) were 58% off, and 86% had the right sign. So rev-vdW-DF2 missed our pass mark (0.2 eV and 25%, with differences under 50% off and 85% right in sign). RPBE met it. Trends between faces are barely tested. No measured case had a halogen, a precursor or a large ligand, or was on Mo or a silicide."], "members": [{"member": "Ir(111)", "rev-vdW-DF2": 0.77, "r²SCAN+rVV10": 0.67, "optB88-vdW": 0.9, "RPBE": 1.13}, {"member": "Ru(0001)", "rev-vdW-DF2": 0.42, "r²SCAN+rVV10": 0.4, "optB88-vdW": 0.55, "RPBE": 0.63}], "agreement": {"margin": 0.05, "all methods but RPBE": {"on_each_member's_sign": {"agree": 2, "disagree": 0}, "on_each_pair's_order": {"agree": 1, "disagree": 0}}, "all methods": {"on_each_member's_sign": {"agree": 2, "disagree": 0}, "on_each_pair's_order": {"agree": 1, "disagree": 0}}, "r²SCAN+rVV10 against rev-vdW-DF2": {"on_each_member's_sign": {"agree": 2, "disagree": 0}, "on_each_pair's_order": {"agree": 1, "disagree": 0}, "mean_difference": -0.06, "mean_absolute_difference_as_percent_of_the_mean_size": 10.1, "mean_absolute_difference_in_changes_between_members_as_percent_of_their_mean_size": 22.9}, "optB88-vdW against rev-vdW-DF2": {"on_each_member's_sign": {"agree": 2, "disagree": 0}, "on_each_pair's_order": {"agree": 1, "disagree": 0}, "mean_difference": 0.13, "mean_absolute_difference_as_percent_of_the_mean_size": 21.8, "mean_absolute_difference_in_changes_between_members_as_percent_of_their_mean_size": 0.0}, "RPBE against rev-vdW-DF2": {"on_each_member's_sign": {"agree": 2, "disagree": 0}, "on_each_pair's_order": {"agree": 1, "disagree": 0}, "mean_difference": 0.285, "mean_absolute_difference_as_percent_of_the_mean_size": 47.9, "mean_absolute_difference_in_changes_between_members_as_percent_of_their_mean_size": 42.9}}}]}